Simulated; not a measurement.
{"formula": "La7YAl8O24", "space_group": "Pm-3m", "property": "refractive index and optical absorption", "method": {"name": "r²SCAN by independent particles, moved to HSE06's gap, without excitons, local fields, phonons or spin–orbit coupling", "program": "dft", "known_error": "In our tests on 54 crystals with direct gaps over 1.2 eV, it missed the refractive index measured below the gap by 3% on average, while Abbe numbers were about a quarter too high, and absorption near the edge was often only half the measured."}, "notes": ["r²SCAN misplaces the f levels of La, so the transitions from or to them are unreliable.", "The remaining notes are on the crystal's structure and ground state.", "The gap in r²SCAN is typically 20 to 30% too narrow, by our tests."], "structure": {"cell": {"a": 7.549}, "sites": [["La", "1a", 0, 0, 0], ["La", "3c", 0, 0.5, 0.5], ["La", "3d", 0.5, 0, 0], ["Y", "1b", 0.5, 0.5, 0.5], ["Al", "8g", 0.2514, 0.2514, 0.2514], ["O", "12i", 0, 0.2506, 0.2506], ["O", "12j", 0.5, 0.253, 0.253]], "relaxed_in": "r²SCAN", "starting_structure": "a calculated one from the Materials Project"}, "values": {"refractive_index_at_long_wavelengths": 2.03, "electronic_permittivity": 4.13, "refractive_index_at_589_nm": 2.07, "abbe_number": 43, "onset_of_direct_absorption_at_1_per_μm_eV": 5.76, "onset_above_band_gap_eV": 0.97, "onset_of_direct_absorption_at_10_per_μm_eV": 5.97, "direct_absorption_at_589_nm_per_μm": 0, "efficiency_of_an_ideal_solar_cell_0.5_μm_thick_by_direct_absorption_percent": 0.0}, "ground_state": {"method": "r²SCAN", "program": "dft", "energy_above_hull_meV_per_atom": 20, "magnetic_order": "none"}, "notes_on_the_results": {"notes": ["Every transition is moved up by 0.86 eV, which makes the least direct gap 4.79 eV, as in HSE06. That is also its band gap. The calculated cell is nearly 8 copies of a smaller one, whose bands it folds together, so the least direct gap here may be an indirect gap of that smaller cell.", "The transition across r²SCAN's least direct gap, at Γ in this cell's folded zone, is forbidden or nearly so: its Kane energy 2|p|²/m is under 0.01 eV. The first transition at that point whose mean Kane energy is 1 eV or more lies 1.03 eV higher.", "Direct absorption that is under 1 per μm, but can still matter in a thick piece, begins at the least direct gap of 4.79 eV.", "Up to 12 eV, the mean ε₂, smoothed by 0.1 eV, has peaks of 5.0 at 6.9 eV and 6.1 at 9.0 eV.", "The onsets share the error of HSE06's gap. In our tests on crystals other than halides to which it gave 4 to 6 eV, HSE06 missed 14 measured band gaps by 0.4 eV on average, nearly always too narrow, and 28 edges of absorption by as much, either way."]}, "run_times": {"this_property": ["HSE06 single point with band energies (40 atoms, 3×3×3 k-mesh, bands at 3 k-points): 29 s on 16 vCPUs (AMD EPYC).", "r²SCAN single point with independent-particle optics, 2 runs (40 atoms, 54 k-points): 36 s (1 k-point for the optics, 152 empty bands) and 18 min (191 empty bands, k·p interpolation between the k-points) on 4 vCPUs (AMD EPYC).", "Together these used 82 vCPU-minutes."]}}